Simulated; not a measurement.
{"formula": "BaIn2(P2O7)2", "space_group": "C2/c", "property": "Bader charges", "method": {"name": "r²SCAN, with Bader's analysis of the density", "program": "our DFT code", "known_error": "In our tests on over 100 crystals, our DFT code's and VASP's mean charges of an element differed by 0.01 e in the median, and by about 0.3 e at most, in perchlorates, where our DFT code's match a calculation with all the electrons."}, "notes": ["Sites are numbered by element in the order of the structure's list, and are given only where an element's atoms differ by 0.05 e or more.", "A Bader charge is not an oxidation state: in a salt it's usually smaller, and in an alloy it also counts how the atoms share the space.", "Our own script averages the atoms' charges, and gives any maximum of the density on a bond between two like atoms of a non-metal or metalloid to those atoms.", "The remaining notes are on the crystal's structure and ground state.", "The gap in r²SCAN is typically 20 to 30% too narrow, by our tests."], "values": {"mean_charges_e": {"Ba": 1.72, "In": 2.15, "P": 3.88, "O": -1.54}, "charges_of_unlike_sites_e": {"O1": -1.52, "O2": -1.54, "O3": -1.51, "O4": -1.53, "O5": -1.53, "O6": -1.53, "O7": -1.61}, "mean_basin_volumes_Å3": {"Ba": 24.9, "In": 11.3, "P": 2.8, "O": 15.9}}, "structure": {"cell": {"a": 10.946, "b": 10.685, "c": 9.914, "beta": 103.54}, "sites": [["Ba", "4c", 0.25, 0.25, 0], ["In", "4a", 0, 0, 0], ["In", "4e", 0, 0.4462, 0.25], ["P", "8f", 0.0559, 0.309, 0.5605], ["P", "8f", 0.2245, 0.0449, 0.3002], ["O", "8f", 0.0158, 0.1785, 0.5941], ["O", "8f", 0.0373, 0.402, 0.9017], ["O", "8f", 0.0683, 0.3198, 0.4129], ["O", "8f", 0.1347, 0.0863, 0.1666], ["O", "8f", 0.1637, 0.0143, 0.418], ["O", "8f", 0.187, 0.4386, 0.2143], ["O", "8f", 0.1905, 0.3301, 0.6639]], "relaxed_in": "r²SCAN", "starting_structure": "a calculated one from the Materials Project"}, "ground_state": {"method": "r²SCAN", "program": "our DFT code", "energy_above_hull_meV_per_atom": 0, "magnetic_order": "none"}, "run_times": {"this_property": ["Our DFT code, r²SCAN single point with Bader charges (42 atoms, 75 k-points): 42 s on 16 vCPUs (AMD EPYC)."]}}